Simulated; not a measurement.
{"formula": "Ca6RuN5", "space_group": "Cmcm", "property": "Mössbauer parameters", "of": {"nucleus": "99Ru"}, "method": {"name": "r²SCAN", "program": "dft", "known_error": "In our tests its isomer shifts missed 11 measured ones by 0.06 mm/s on average, of a range of 1.9."}, "notes": ["The parameters are for atoms at rest. Velocities are for the γ ray of 89.4 keV. The coupling is eQVzz, for the excited level's tabulated quadrupole moment Q of +231 mb (Stone, IAEA, INDC(NDS)-0833, 2021).", "The hyperfine field rests on the calculated magnetic order, leaves out its orbital and dipolar parts, which can be as large, and isn't given as a value. In our tests on two oxides, with parallel spins, it was 0.9 and 2.9 times the measured one.", "The isomer shift is against Ru metal, from the density at the nucleus by a straight line that is fitted to the measured shifts of 11 sites. Four of those are complex ions, which we calculated in salts of our own choice. We haven't compared this nucleus's calculated couplings with measured ones.", "The gradients are those of the magnetic state, whose order, uneven filling of the orbitals or slight distortion can give a site a gradient or an asymmetry that the structure's symmetry forbids.", "The gradient at Ru depends on how its open d shell is filled, which spin–orbit coupling, left out here, can change. In our tests on four salts of Fe with nearly degenerate d orbitals, the splittings were mostly 1.6 to 3 times too large.", "The remaining notes are on the crystal's structure and ground state.", "r²SCAN can choose the wrong magnetic order, or give one to a crystal that really has none."], "caution": "The crystal's structure or ground state is in some doubt; see the notes after the results.", "structure": {"cell": {"a": 10.769, "b": 6.297, "c": 12.378}, "sites": [["Ca", "8f", 0, 0.0954, 0.118], ["Ca", "16h", 0.196, 0.3004, 0.6174], ["Ru", "4c", 0, 0.4815, 0.25], ["N", "4c", 0, 0.792, 0.25], ["N", "8e", 0.1674, 0, 0], ["N", "8g", 0.1533, 0.3484, 0.25]], "relaxed_in": "r²SCAN", "starting_structure": "a guess, made by putting other elements into another crystal's structure, and relaxing or resizing it with learned potentials"}, "values": {"sites": {"Ru": {"isomer_shift_mm_per_s": 0.28, "quadrupole_coupling_mm_per_s": 0.81, "Vzz_1e21_V_per_m2": 10.5, "asymmetry": 0.47, "Vzz_axis": "along a", "contact_hyperfine_field_T": null}}}, "ground_state": {"method": "r²SCAN", "program": "dft", "energy_above_hull_meV_per_atom": 43, "magnetic_order": "antiferromagnetic", "kind_of_order_is_decided_in_this_method": false}, "notes_on_the_results": {"notes": ["At Ru the calculation gives a contact hyperfine field of size 10.8 T.", "By Löwdin's projections, Ru's d orbitals hold 6.88 electrons, and dxy + dx²−y² − (dxz + dyz)/2 − dz² is +0.90, with z along the axis of Vzz. These counts move charge from anions to cations, so they compare only between sites with like neighbours, and to about 0.03 electron. A positive imbalance makes Vzz more positive, but uneven p orbitals, which aren't counted, often outweigh it.", "The remaining notes are on the crystal's structure and ground state.", "The crystal's relaxation began in space group P6_3/mcm with 24 atoms in the primitive cell, and didn't keep that symmetry.", "The magnetic order is undecided, since the lowest states are too close to rank with confidence.", "The gap depends on the order: in r²SCAN and on the same k-points, another state, with a net moment of 1.0 μB per formula unit, has a gap that is 0.10 eV narrower.", "Without a U, the gap in r²SCAN of a compound with moments on an open d shell can be several times too narrow.", "The ground state leaves out spin–orbit coupling, which is strong on Ru, and can change or remove the moments, and with them the order and any gap."]}, "run_times": {"this_property": ["r²SCAN single point with electric field gradients (24 atoms, 108 k-points, spin-polarised): 50 s on 16 vCPUs (AMD EPYC).", "r²SCAN single point (24 atoms, 108 k-points, spin-polarised): 85 s on 16 vCPUs (AMD EPYC).", "Together these used 36 vCPU-minutes."]}}